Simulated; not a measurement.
{"conductor": "Cu (fcc)", "boundary": "Σ19 (331)[1-10] symmetric tilt boundary", "disorientation_deg": 26.5, "guest": "S", "series": ["The resistance that guests add to the Σ19 (331)[1-10] symmetric tilt boundary of Cu (fcc)", "The resistance that S adds to conductors' grain boundaries"], "method": "Landauer transmission at zero bias between two semi-infinite perfect crystals, from plane-wave PAW DFT in our DFT code, in r²SCAN, PBEsol and LAK (the meta-GGA of Lebeda, Aschebrock and Kümmel), all on one structure. The junction's potential comes from a slab of 131 atoms, with about 15 Å or more of each crystal, k-points that span 38 Å or more, a Gaussian smearing of 0.1 eV and no search for lower electronic states. Each crystal's potential comes from a bulk run of its own. The plane waves fade out smoothly around 450 eV in r²SCAN, 360 eV in PBEsol and 570 eV in LAK. The conductance per area, G, is averaged over the electrons' energies at 300 K, with the atoms at rest, and is summed over 718 inequivalent k-points in r²SCAN, which the program refined. With G₁ and G₂ the perfect crystals' ballistic conductances, the specific resistance is 1/G − (1/G₁ + 1/G₂)/2, a formula that takes the arriving electrons' directions to be randomised. 1 fΩ m² is 10⁻¹⁵ Ω m². Those sizes and methods are of the cell with 3.59 guests per nm². The clean boundary has the same cutoffs, in its own repeat.", "structure_found_by": "The clean boundary is flat, ordered and at 0 K. 4,883 trials on interatomic potentials, ranked by the learned potential PET-MAD, proposed its forms. r²SCAN relaxed the best in a periodic bicrystal, whose boundaries are about 12 Å apart, and this is the lowest that ended soundly, or the simplest that ties with it. It was then set between two perfect crystals at r²SCAN's lattice, which were held at the offset of that bicrystal's grains, and r²SCAN relaxed the 24 Å between them again, in a slab with about 7 Å or more of each. At 0.9 guests per nm², a learned potential proposed the guest's sites, r²SCAN relaxed 7 of them, and the lowest sound one was taken. Each denser cell starts from that site in a smaller repeat, with no new search, so it needn't be the lowest form at its coverage, and whether it would form wasn't calculated. Every cell was relaxed as a bicrystal with guests at one of its two boundaries, whose grains could part and slide, and then between perfect crystals as the clean one was. The guests are an ordered array, and not a random one. The dilute guest had no moment over 0.1 μB, so no cell has spin.", "tests": "On 15 ordered grain boundaries in 11 conductors, 25 Å of each crystal in the slab changed the resistance by at most 0.5%. Relaxing a region about 10 Å thicker around each of those boundaries changed its resistance by at most 2%. As a second code, SIESTA with TBtrans repeated 200 of our smaller ordered boundaries in PBEsol, on the same structures and by the same formula. Of those, 95 had a guest, and 183 were drawn at random. It gave no result on 2 more. Our DFT code's whole resistance differed from SIESTA's by a median 1.3%, and by at most 20%. In seven null tests, in which the guest was the host's own atom in a shaken supercell, the resistance came within 1.5% of the clean boundary's, and our margin for a real change is twice that. Without the refined run, what the guests add in the main method moved by a median 0.2% of the clean boundary's resistance, and by at most 3%, in 51 cells of 19 cases. A null test at copper's coherent twin was then 3.6% off, so without that run the margin is 7% at a boundary that reflects under a tenth.", "lab_check": "We found no usable measurement of what a known amount of an impurity adds to a boundary's resistance. On elemental metals' clean boundaries this method missed its lab check, as in earlier studies, since real polycrystals resisted up to several times as much.", "the_dilute_site": {"about": "In r²SCAN, PBEsol and RPBE, on r²SCAN's structures, scaled to each method's lattice, at a fixed length and at 0 K. A negative energy favours the boundary over the guest's lowest site in the bulk. In 20 tests, twice the area moved such an energy by about 0.04 eV on average (3 to 6% of the mean size), and by 0.2 eV at most. The lab check above isn't of these energies.", "sort": "an added atom", "distance_from_the_boundary's_plane_A": 0.14, "segregation_energy_eV": {"r²SCAN": -0.66, "PBEsol": -0.63, "RPBE": -0.56}}, "by_coverage": [{"guests_per_nm2": 0.9, "guests'_spacing_along_their_rows_and_between_those_A": [10.1, 11.0], "doubts": ["Some of these results are doubtful; see the notes after them."], "results": {"r²SCAN": {"specific_resistance_fOhm_m2": 0.347, "conductance_per_fOhm_m2": 0.8246, "perfect_crystal's_ballistic_conductance_per_fOhm_m2": 1.16, "percent_of_channels_reflected": 28.7, "program's_estimate_of_the_k_sum's_error_in_the_conductance_percent": 0.6}, "PBEsol": {"specific_resistance_fOhm_m2": 0.339, "conductance_per_fOhm_m2": 0.8304, "perfect_crystal's_ballistic_conductance_per_fOhm_m2": 1.16, "percent_of_channels_reflected": 28.2, "program's_estimate_of_the_k_sum's_error_in_the_conductance_percent": 0.7}, "LAK": {"specific_resistance_fOhm_m2": 0.36, "conductance_per_fOhm_m2": 0.8146, "perfect_crystal's_ballistic_conductance_per_fOhm_m2": 1.15, "percent_of_channels_reflected": 29.3, "program's_estimate_of_the_k_sum's_error_in_the_conductance_percent": 0.6}}, "clean_boundary's_specific_resistance_fOhm_m2": {"r²SCAN": 0.255, "PBEsol": 0.252, "LAK": 0.264}, "added_resistance_fOhm_m2": {"r²SCAN": 0.093, "PBEsol": 0.088, "LAK": 0.096}, "added_as_percent_of_the_clean": {"r²SCAN": 36, "PBEsol": 35, "LAK": 37}, "agreement": "All 3 methods with a value have it raise the resistance, by 35% to 37%.", "in_r²SCAN": {"guest's_neighbours_within_1.25_times_its_shortest_bonds_A": {"Cu": [2.2, 2.25, 2.25, 2.25, 2.27, 2.27, 2.43, 2.43]}, "widening_over_the_clean_boundary_A": 0.14, "grains'_slide_from_the_start_A": 0.04, "largest_change_in_a_distance_under_3.5_A_from_the_start_A": 0.05, "guest's_Bader_charge_e": -0.82}, "notes_on_the_results": {"doubts": ["In r²SCAN and PBEsol and LAK this cell or the clean one lacks the second, refined self-consistent run, so their difference is less sure."]}}, {"guests_per_nm2": 3.59, "guests'_spacing_along_their_rows_and_between_those_A": [2.5, 11.0], "doubts": ["Some of these results are doubtful; see the notes after them."], "results": {"r²SCAN": {"specific_resistance_fOhm_m2": 0.44, "conductance_per_fOhm_m2": 0.7666, "perfect_crystal's_ballistic_conductance_per_fOhm_m2": 1.16, "percent_of_channels_reflected": 33.7, "program's_estimate_of_the_k_sum's_error_in_the_conductance_percent": 0.3}, "PBEsol": {"specific_resistance_fOhm_m2": 0.424, "conductance_per_fOhm_m2": 0.7766, "perfect_crystal's_ballistic_conductance_per_fOhm_m2": 1.16, "percent_of_channels_reflected": 32.9, "program's_estimate_of_the_k_sum's_error_in_the_conductance_percent": 0.3}, "LAK": {"specific_resistance_fOhm_m2": 0.457, "conductance_per_fOhm_m2": 0.7561, "perfect_crystal's_ballistic_conductance_per_fOhm_m2": 1.16, "percent_of_channels_reflected": 34.6, "program's_estimate_of_the_k_sum's_error_in_the_conductance_percent": 0.3}}, "clean_boundary's_specific_resistance_fOhm_m2": {"r²SCAN": 0.255, "PBEsol": 0.252, "LAK": 0.264}, "added_resistance_fOhm_m2": {"r²SCAN": 0.185, "PBEsol": 0.172, "LAK": 0.193}, "added_as_percent_of_the_clean": {"r²SCAN": 73, "PBEsol": 68, "LAK": 73}, "agreement": "All 3 methods with a value have it raise the resistance, by 68% to 73%.", "in_r²SCAN": {"guest's_neighbours_within_1.25_times_its_shortest_bonds_A": {"Cu": [2.35, 2.39, 2.42, 2.45, 2.45, 2.49, 2.5], "S": [2.53, 2.53]}, "widening_over_the_clean_boundary_A": 0.62, "grains'_slide_from_the_start_A": 1.38, "largest_change_in_a_distance_under_3.5_A_from_the_start_A": 1.2, "guest's_Bader_charge_e": -0.63}, "notes_on_the_results": {"doubts": ["From its start at the searched site the grains slid by 1.4 Å, and neighbours' distances changed by up to 1.2 Å. So the boundary has changed its form, and the added resistance includes that.", "In r²SCAN and PBEsol and LAK this cell or the clean one lacks the second, refined self-consistent run, so their difference is less sure."]}}], "the_boundary": {"about": "In r²SCAN, for the clean boundary in the periodic bicrystal. A bond joins atoms within 3.05 Å. An atom is disturbed if its neighbours lie, as a root mean square, over a tenth of the shortest bond from their places in either grain.", "lattice_constants_A": [3.576, 3.576, 3.576], "energy_J_m2": 0.893, "excess_volume_A3_per_A2": 0.22, "repeat's_area_A2": 27.9, "the_boundary's_plane_is": "a glide plane", "disturbed_atoms_per_nm2": 43.1, "net_bonds_missing_per_nm2": 21.5, "shortest_distances_A": {"bicrystal": {"Cu–Cu": 2.39}, "bulk": {"Cu–Cu": 2.53}}}, "structure_at_3.59_guests_per_nm2": {"guest's_place_among_the_atoms_between_counted_from_0": 29, "repeat_in_the_plane_A": [[2.5284, 0.0, 0.0], [0.0, 11.0209, 0.0]], "lower_crystal": {"fills_the_heights_below_A": -0.305, "vectors_A": [[-2.5284, 0.0, 0.0], [-1.2642, -5.5105, 0.0], [1.2642, 2.0302, 0.8203]], "atoms_A": [["Cu", 1.255, 8.235, 5.847]]}, "atoms_between_A": [["Cu", 2.52, 5.043, 0.105], ["Cu", 1.256, 10.56, 0.104], ["Cu", 1.256, 7.079, 0.923], ["Cu", 2.52, 1.563, 0.93], ["Cu", 2.521, 9.119, 1.74], ["Cu", 1.257, 3.586, 1.749], ["Cu", 1.257, 0.122, 2.579], ["Cu", 2.521, 5.627, 2.557], ["Cu", 2.521, 2.13, 3.409], ["Cu", 1.257, 7.679, 3.372], ["Cu", 1.258, 4.166, 4.197], ["Cu", 2.522, 9.71, 4.212], ["Cu", 2.522, 6.231, 4.988], ["Cu", 1.258, 0.681, 5.086], ["Cu", 1.259, 8.283, 5.829], ["Cu", 2.523, 2.708, 5.872], ["Cu", 1.259, 4.76, 6.596], ["Cu", 2.523, 10.252, 6.749], ["Cu", 2.523, 6.85, 7.403], ["Cu", 1.259, 1.273, 7.563], ["Cu", -0.005, 3.348, 8.334], ["Cu", 1.259, 8.766, 8.402], ["Cu", 1.26, 5.411, 8.928], ["Cu", -0.005, 10.795, 9.227], ["Cu", 1.26, 1.876, 9.958], ["Cu", -0.004, 7.234, 10.046], ["Cu", -0.004, 4.743, 10.864], ["Cu", 1.26, 9.226, 10.894], ["Cu", 2.526, 0.291, 11.654], ["S", -0.002, 2.664, 11.96], ["Cu", 1.262, 6.639, 12.172], ["Cu", 1.263, 9.894, 13.234], ["Cu", 2.528, 4.683, 13.297], ["Cu", -0.001, 7.901, 13.964], ["Cu", 1.264, 2.457, 14.045], ["Cu", 2.528, 0.385, 14.793], ["Cu", 1.263, 5.988, 14.906], ["Cu", 0.0, 3.917, 15.679], ["Cu", 1.264, 9.375, 15.647], ["Cu", 1.264, 1.849, 16.448], ["Cu", 0.0, 7.397, 16.519], ["Cu", 1.264, 5.352, 17.333], ["Cu", 0.0, 10.843, 17.282], ["Cu", 0.0, 3.304, 18.116], ["Cu", 1.265, 8.838, 18.14], ["Cu", 0.001, 6.802, 18.964], ["Cu", 1.265, 1.277, 18.92], ["Cu", 1.265, 4.758, 19.769], ["Cu", 0.001, 10.281, 19.769], ["Cu", 0.001, 2.725, 20.577], ["Cu", 1.265, 8.25, 20.597], ["Cu", 1.266, 0.705, 21.402], ["Cu", 0.002, 6.211, 21.412], ["Cu", 0.002, 9.696, 22.234], ["Cu", 1.266, 4.176, 22.228], ["Cu", 1.266, 7.661, 23.052], ["Cu", 0.002, 2.149, 23.048], ["Cu", 0.002, 5.628, 23.871], ["Cu", 1.267, 0.122, 23.871]], "upper_crystal": {"fills_the_heights_above_A": 24.28, "vectors_A": [[2.5284, 0.0, 0.0], [1.2642, 5.5105, 0.0], [-1.2642, -2.0302, 0.8203]], "atoms_A": [["Cu", -1.262, 8.82, 18.128]]}}, "run_times": ["r²SCAN relaxation between two leads, in our DFT code (94 atoms): 16 s on one H200.", "r²SCAN relaxation of a bicrystal and its third vector, in our DFT code (225 atoms): 19 s on one H100.", "r²SCAN relaxation of a bicrystal and its third vector, in our DFT code (224 atoms): 126 s on 32 vCPUs (AMD EPYC 9755).", "r²SCAN relaxation between two leads, in our DFT code, 2 runs (95 to 361 atoms): 19 to 47 s each on one H100.", "r²SCAN transmission in our DFT code, 2 runs (131 to 505 atoms): 93 to 603 s each on one H100.", "PBEsol transmission in our DFT code, 2 runs (131 to 505 atoms): 96 to 509 s each on one H100.", "LAK transmission in our DFT code, 2 runs (131 to 505 atoms): 147 to 1,170 s each on one H100.", "r²SCAN transmission in our DFT code (130 atoms): 806 s on 32 vCPUs (Intel Xeon).", "PBEsol transmission in our DFT code (130 atoms): 418 s on 32 vCPUs (AMD EPYC).", "LAK transmission in our DFT code (130 atoms): 1,317 s on 32 vCPUs (Intel Xeon).", "r²SCAN relaxation of a bicrystal and its third vector, in our DFT code, 2 runs (56 to 57 atoms): 52 to 191 s each on 16 vCPUs (AMD EPYC, AMD EPYC 9755)."]}